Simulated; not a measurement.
{"formula": "AgCuP2O6", "space_group": "C2/c", "property": "Bader charges", "method": {"name": "r²SCAN, with Bader's analysis of the density", "program": "our DFT code", "known_error": "In our tests on over 100 crystals, our DFT code's and VASP's mean charges of an element differed by 0.01 e in the median, and by about 0.3 e at most, in perchlorates, where our DFT code's match a calculation with all the electrons."}, "notes": ["Sites are numbered by element in the order of the structure's list, and are given only where an element's atoms differ by 0.05 e or more.", "A Bader charge is not an oxidation state: in a salt it's usually smaller, and in an alloy it also counts how the atoms share the space.", "Our own script averages the atoms' charges, and gives any maximum of the density on a bond between two like atoms of a non-metal or metalloid to those atoms.", "The remaining notes are on the crystal's structure and ground state.", "r²SCAN binds monovalent Cu in oxides too weakly against divalent Cu and the metal, by about 0.1 eV for each Cu atom in our test against measurement. So it makes Cu₂O unstable against CuO and Cu, though the real one is stable.", "r²SCAN puts Cu's and Ag's filled d levels too high, so such a compound's gap is typically 0.8 to 1.5 eV too narrow, and can close."], "structure": {"cell": {"a": 10.703, "b": 10.682, "c": 4.721, "beta": 106.02}, "sites": [["Ag", "4e", 0, 0.1127, 0.25], ["Cu", "4e", 0, 0.7195, 0.25], ["P", "8f", 0.2093, 0.4187, 0.2155], ["O", "8f", 0.1307, 0.3043, 0.1038], ["O", "8f", 0.1465, 0.0898, 0.7051], ["O", "8f", 0.16, 0.4675, 0.4871]], "relaxed_in": "r²SCAN", "starting_structure": "a calculated one from the Alexandria database"}, "values": {"mean_charges_e": {"Ag": 0.74, "Cu": 0.77, "P": 3.86, "O": -1.54}, "charges_of_unlike_sites_e": {"O1": -1.49, "O2": -1.51, "O3": -1.61}, "mean_basin_volumes_Å3": {"Ag": 18.8, "Cu": 15.0, "P": 3.0, "O": 15.0}}, "ground_state": {"method": "r²SCAN", "program": "our DFT code", "energy_above_hull_meV_per_atom": 83, "magnetic_order": "none"}, "run_times": {"this_property": ["Our DFT code, r²SCAN single point with Bader charges (20 atoms, 150 k-points): 18 s on 16 vCPUs (AMD EPYC)."]}}